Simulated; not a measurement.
{"formula": "TlUCl6", "space_group": "C2/m", "property": "orbital make-up of the electronic states", "method": {"name": "r²SCAN+rVV10, with Löwdin's projections of the states", "program": "our DFT code", "known_error": "In our tests on 61 crystals, our DFT code and VASP agreed within 0.05 eV on a centre and 1 point on a share nine times in ten, but another choice of orbitals often changes a share by 10 to 60% of itself, and typically moves a centre by 0.1 eV, or by 0.3 for an early metal's d and 0.7 for a metal's p."}, "notes": ["Our DFT code projects the states on free atoms' orbitals, made orthogonal by Löwdin's method, and our own script averages over energy, so counts and shares are approximate.", "A shell's centre is the mean energy of the middle 80% of its filled states, over all its element's atoms, and its marks are the means around their 10% and 90% points. Its count includes its share of the bonds, so a formally empty shell has one too.", "Energies are from the valence-band top, and states are counted down to −12 eV, or −17 for Tl 6s, Tl 6p, U 6d and Cl 3p. A shell may have gaps between its marks, so its centre is a mean and needn't be a level. Weight in a distant band can pull a mark far out, and the centre too.", "In reality the 5f states of U are much changed by spin–orbit coupling and by correlation, which are left out, so their figures are only a rough guide.", "The shares of the highest filled and the lowest empty state are means over any states that are degenerate with them. Those within 0.3 eV can differ, since a flatter band nearby can outweigh that state.", "The rest of the states lies in shells that aren't named, such as most elements' outer s, or in no orbital, as between the atoms. Most metals' empty p shells aren't projected on, so their neighbours' counts and shares take in part of that weight.", "The d shell of U is wide enough to take in part of the neighbours' states, so its weight in the filled states can be too high.", "These states are calculated without spin–orbit coupling, which would split Tl 6p.", "The remaining notes are on the crystal's structure and ground state.", "A partly filled 5f shell has several states in r²SCAN, and a calculation can end in one that is up to 0.1 eV per atom above the lowest, with another gap and another ranking of the magnetic orders. In our tests against measurement, r²SCAN bound uranium's fluorides and chlorides too strongly, by 0.06 to 0.24 eV per atom, and most at its highest valences.", "The ground state's moments on uranium are the spins alone, without the orbital moments that spin–orbit coupling brings. The real moments on uranium, and their order, may be quite different, or they may vanish.", "r²SCAN puts the filled 5f levels of uranium too high and the empty ones too low, so the real gap may be much wider than r²SCAN's, as it was by 1.5 to 2 eV in our tests of three dioxides.", "With spin–orbit coupling a gap in r²SCAN+rVV10 is usually too narrow, so it needn't be nearer the real one than the gap without.", "r²SCAN+rVV10 can choose the wrong magnetic order, or give one to a crystal that really has none."], "caution": "The crystal's structure or ground state is in some doubt; see the notes after the results.", "structure": {"cell": {"a": 8.018, "b": 9.77, "c": 6.244, "beta": 103.91}, "sites": [["Tl", "2a", 0, 0, 0], ["U", "2d", 0, 0.5, 0.5], ["Cl", "4i", 0.2124, 0, 0.5973], ["Cl", "8j", 0.1117, 0.3194, 0.7872]], "relaxed_in": "r²SCAN+rVV10", "starting_structure": "a calculated one from the Alexandria database"}, "values": {"filled_shells": {"Tl 6s": {"electrons_per_atom": 2.0, "centre_eV": -3.64, "lower_mark_eV": -4.8, "upper_mark_eV": -1.6}, "Tl 6p": {"electrons_per_atom": 0.6, "centre_eV": null, "lower_mark_eV": null, "upper_mark_eV": -2.1}, "U 6d": {"electrons_per_atom": 2.5, "centre_eV": null, "lower_mark_eV": null, "upper_mark_eV": -2.4}, "U 5f": {"electrons_per_atom": 2.7, "centre_eV": -1.26, "lower_mark_eV": -2.5, "upper_mark_eV": 0.0}, "Cl 3p": {"electrons_per_atom": 5.2, "centre_eV": -2.27, "lower_mark_eV": -3.6, "upper_mark_eV": -1.3}}, "shares_within_0.3_eV_of_the_valence_band_top_percent": {"U 5f": 99}, "shares_within_0.3_eV_of_the_conduction_band_bottom_percent": {"U 5f": 84, "Cl 3p": 14, "Tl 6p": 1, "the rest": 2}, "shares_of_the_highest_filled_state_percent": {"U 5f": 99}, "shares_of_the_lowest_empty_state_percent": {"U 5f": 78, "Cl 3p": 18, "Tl 6p": 1, "the rest": 3}}, "ground_state": {"method": "r²SCAN+rVV10", "program": "our DFT code", "energy_above_hull_meV_per_atom": 0, "magnetic_order": "antiferromagnetic"}, "notes_on_the_results": {"notes": ["Part of Tl 6p lies far down, among the s bands, which pull its lower mark down to −14.5 eV, and can pull its centre too, which comes out at −5.20 eV, so neither is given as a value.", "Part of U 6d lies far down, among the s bands, which pull its lower mark down to −14.7 eV, and can pull its centre too, which comes out at −5.50 eV, so neither is given as a value.", "The remaining notes are on the crystal's structure and ground state.", "The crystal's relaxation moved far from the starting structure.", "The crystal's strongest bonds, judged by their lengths, formed layers before its relaxation, and now form a three-dimensional network."]}, "run_times": {"this_property": ["Our DFT code, r²SCAN+rVV10 single point with density of states (16 atoms, 48 k-points, 405-point k-mesh for the density of states, spin-polarised): 66 s on 16 vCPUs (Intel Xeon)."]}}